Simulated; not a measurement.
{"formula": "LiSrIBr2", "space_group": "P2_1/m", "property": "spin–orbit splittings at the band edges", "method": {"name": "r²SCAN with spin–orbit coupling", "program": "dft", "known_error": "In our tests on 11 semiconductors with no atom heavier than tellurium, r²SCAN's split-off energies were typically 5% under the measured ones (in Carrier and Wei, arXiv:cond-mat/0403409), while its gaps are usually too narrow, and its spin splittings have had only one test against measurement (Sakano et al., arXiv:1205.3005)."}, "notes": ["The bands, and so the gap, were made self-consistent with spin–orbit coupling, with no atom moved.", "The crystal has an inversion, which with time reversal keeps every level twofold, so no band's spins are split.", "Coordinates of k are in the reciprocal axes of the conventional cell.", "The remaining notes are on the crystal's structure and ground state.", "The gap of a halide in r²SCAN+rVV10 is typically 25 to 35% too narrow, by our tests.", "With spin–orbit coupling a gap in r²SCAN+rVV10 is usually too narrow, so it needn't be nearer the real one than the gap without."], "structure": {"cell": {"a": 8.001, "b": 4.75, "c": 9.38, "beta": 91.38}, "sites": [["Li", "2e", 0.0802, 0.25, 0.0865], ["Sr", "2e", 0.7486, 0.25, 0.6022], ["I", "2e", 0.5146, 0.25, 0.3059], ["Br", "2e", 0.0075, 0.25, 0.3486], ["Br", "2e", 0.8113, 0.25, 0.938]], "relaxed_in": "r²SCAN+rVV10", "starting_structure": "a calculated one from the Alexandria database"}, "values": {"r²SCAN_gap_without_the_coupling_eV": 4.84, "r²SCAN_gap_with_the_coupling_eV": 4.63, "valence_top_at": "near k = (0.33, 0, −0.17)", "conduction_bottom_at": "Γ", "valence_spin_splitting_meV": 0, "valence_spin_splitting_coefficient_α_eV_Å": 0, "conduction_spin_splitting_meV": 0, "conduction_spin_splitting_coefficient_α_eV_Å": 0}, "ground_state": {"method": "r²SCAN+rVV10", "program": "dft", "energy_above_hull_meV_per_atom": 72, "magnetic_order": "none"}, "notes_on_the_results": {"notes": ["Without the coupling, neither edge is a threefold level that lies clear of the other bands, so no split-off energy is given."]}, "run_times": {"this_property": ["r²SCAN single point, 2 runs (10 atoms): 8 s (32 k-points) and 20 s (108 k-points) on 4 vCPUs (Intel Xeon).", "r²SCAN single point with band energies (10 atoms, 32 k-points, bands at 69 k-points): 9 s on 16 vCPUs (Intel Xeon).", "r²SCAN single point with band energies (10 atoms, 32 k-points, bands at 23 k-points): 17 s on 4 vCPUs (Intel Xeon).", "r²SCAN+SOC single point with band energies (10 atoms, 32 k-points, with a search for the band edges over many further k-points): 17 s on 16 vCPUs (Intel Xeon).", "Together these used 9.9 vCPU-minutes."]}}